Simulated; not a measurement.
{"formula": "Mo2MnGaN", "space_group": "P4/mmm", "property": "relaxed structure and formation energy", "method": {"name": "r²SCAN", "program": "dft", "known_error": "On magnetic metals in our tests, it missed measured formation enthalpies by 0.08 eV per atom and volumes by 2% on average. Its competing phases and elements may have used any of our builds. Put on one zero, their energies agreed within 0.13 meV per atom in nine of ten, but about one magnetic run in fifty ended in another state."}, "notes": ["A learned potential took the relaxation's first steps, and DFT finished it. No distortion of lower symmetry was looked for, except any that an order of spins or orbitals brings, so the crystal may be unstable against one.", "The hull is built from a list of measured and predicted phases of these elements, in the same method. Most of those were relaxed by a learned potential and then loosely by DFT, which in a few left the potential's cell as it was.", "In our tests the cohesive energies of 22 transition metals missed by 0.4 eV per atom on average, and a compound carries its elements' errors in proportion.", "The states at the Fermi level are averaged over about 0.1 eV.", "Our list of phases has no other structure of this formula, so none was compared.", "r²SCAN can give a metal moments that are too large, or that the real one lacks, and can choose the wrong order."], "structure": {"cell": {"a": 4.133, "c": 3.823}, "sites": [["Mo", "2e", 0, 0.5, 0.5], ["Mn", "1a", 0, 0, 0], ["Ga", "1c", 0.5, 0.5, 0], ["N", "1b", 0, 0, 0.5]], "relaxed_in": "r²SCAN", "before_relaxation": {"source": "a calculated one from the Alexandria database", "space_group": "P4/mmm", "cell": {"a": 4.134, "c": 3.842}, "sites": [["Mo", "2e", 0, 0.5, 0.5], ["Mn", "1a", 0, 0, 0], ["Ga", "1c", 0.5, 0.5, 0], ["N", "1b", 0, 0, 0.5]]}}, "values": {"formation_energy_eV_per_atom": -0.254, "energy_above_hull_meV_per_atom": 128, "cohesive_energy_eV_per_atom": 4.68, "band_gap_eV": 0.0, "states_at_fermi_level_per_eV_per_atom": 0.52, "unenhanced_sommerfeld_coefficient_mJ_per_K2_per_mol_of_atoms": 1.23, "density_g_per_cm3": 8.41, "volume_Å3_per_atom": 13.06, "magnetic_order": "ferromagnetic", "kind_of_order_is_decided_in_this_method": true, "net_moment_μB_per_formula_unit": 2.07, "dimensions_of_bonding": 3, "is_polar": false, "nearest_neighbours_Å": {"Mn–N": 1.91, "Mo–N": 2.07, "Mo–Ga": 2.81}, "neighbours": {"Mo": "2 N at 2.07 Å (180° apart), 4 Mn at 2.81 Å, 4 Ga at 2.81 Å and 4 Mo at 2.92 Å", "Mn": "2 N at 1.91 Å (180° apart), 8 Mo at 2.81 Å and 4 Ga at 2.92 Å", "Ga": "8 Mo at 2.81 Å and 4 Mn at 2.92 Å [cuboctahedron]", "N": "2 Mn at 1.91 Å and 4 Mo at 2.07 Å [NMn₂Mo₄ octahedron]"}, "shortest_distances_of_other_pairs_Å": {"Mn–Mn": 3.82, "Ga–Ga": 3.82}, "lowest_mixture_of_other_formulas": [{"formula": "Mo3Ga", "space_group": "Pm-3n", "share_of_atoms": 0.533, "formation_energy_eV_per_atom": -0.187, "structure_is_from": "the Materials Project"}, {"formula": "Mn3N2", "space_group": "I4/mmm", "share_of_atoms": 0.333, "formation_energy_eV_per_atom": -0.585, "structure_is_from": "the Materials Project"}, {"formula": "GaN", "space_group": "P6_3mc", "share_of_atoms": 0.133, "formation_energy_eV_per_atom": -0.653, "structure_is_from": "the Materials Project"}], "energy_above_that_mixture_meV_per_atom": 128}, "notes_on_the_results": {"notes": ["The formation energy is relative to bcc Mo, antiferromagnetic δ-Mn (lower in r²SCAN than its usual form), α-Ga and N₂ molecules."]}, "run_times": {"relaxation_and_ground_state": ["The learned potential PET-OMat, first guess at the structure, which DFT may not use (5 atoms): 14 s on 4 vCPUs (AMD EPYC).", "r²SCAN single point (5 atoms, 128 k-points, spin-polarised): 30 s on 4 vCPUs (AMD EPYC).", "r²SCAN relaxation (5 atoms, 588 k-points, spin-polarised, 6 steps): 16 s on 4 vCPUs (AMD EPYC).", "r²SCAN relaxation, 4 runs (spin-polarised): from 5 s (5 atoms, 1,296 k-points, 4 steps) to 19 s (10 atoms, 648 k-points, 4 steps) on 16 vCPUs (AMD EPYC), summing to 47 s.", "r²SCAN single point, 12 runs: from 6 s (5 atoms, 640 k-points, light settings) to 33 s (10 atoms, 384 k-points, spin-polarised, light settings) on 4 vCPUs (AMD EPYC), summing to 2.8 min.", "r²SCAN single point, 2 runs (spin-polarised): 12 s (20 atoms, 200 k-points, light settings) and 16 s (10 atoms, 648 k-points) on 16 vCPUs (AMD EPYC).", "r²SCAN single point with band energies (5 atoms, 1,296 k-points, bands at 291 k-points, spin-polarised): 9 s on 16 vCPUs (AMD EPYC).", "Together these used 38 vCPU-minutes."]}}